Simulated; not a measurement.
{"formula": "CrNi12Sb3", "space_group": "P4/mmm", "property": "orbital make-up of the electronic states", "method": {"name": "r²SCAN, with Löwdin's projections of the states", "program": "our DFT code", "known_error": "In our tests on 61 crystals, our DFT code and VASP agreed within 0.05 eV on a centre and 1 point on a share nine times in ten, but another choice of orbitals often changes a share by 10 to 60% of itself, and typically moves a centre by 0.1 eV, or by 0.3 for an early metal's d and 0.7 for a metal's p."}, "notes": ["Our DFT code projects the states on free atoms' orbitals, made orthogonal by Löwdin's method, and our own script averages over energy, so counts and shares are approximate.", "A shell's centre is the mean energy of the middle 80% of its filled states, over all its element's atoms, and its marks are the means around their 10% and 90% points. Its count includes its share of the bonds, so a formally empty shell has one too.", "Energies are from the Fermi level, and states are counted down to −12 eV, or −17 for Cr 3d, Sb 5s and Sb 5p. A shell may have gaps between its marks, so its centre is a mean and needn't be a level. Weight in a distant band can pull a mark far out, and the centre too.", "Densities of states are of both spins, and are converged to about 5%, except beside narrow peaks and in dips. Those at the Fermi level are averaged over about 0.1 eV, so beside a steep edge they take in its tail.", "The rest of the states lies in shells that aren't named, such as most elements' outer s, or in no orbital, as between the atoms. Most metals' empty p shells aren't projected on, so their neighbours' counts and shares take in part of that weight.", "These states are calculated without spin–orbit coupling, which would split Sb 5p.", "The remaining notes are on the crystal's structure and ground state.", "r²SCAN puts the magnetic metals Cr, Fe and Co too low in energy beside many of their compounds, so one that has been made can seem unstable, most of all where that element is among its competing phases.", "r²SCAN can give a metal moments that are too large, or that the real one lacks, and can choose the wrong order."], "caution": "The crystal's structure or ground state is in some doubt; see the notes after the results.", "structure": {"cell": {"a": 3.666, "c": 14.516}, "sites": [["Cr", "1a", 0, 0, 0], ["Ni", "1c", 0.5, 0.5, 0], ["Ni", "1d", 0.5, 0.5, 0.5], ["Ni", "2h", 0.5, 0.5, 0.2474], ["Ni", "4i", 0, 0.5, 0.1166], ["Ni", "4i", 0, 0.5, 0.3724], ["Sb", "1b", 0, 0, 0.5], ["Sb", "2g", 0, 0, 0.2421]], "relaxed_in": "r²SCAN", "starting_structure": "a calculated one from the Alexandria database"}, "values": {"filled_shells": {"Cr 3d": {"electrons_per_atom": 5.0, "centre_eV": -2.29, "lower_mark_eV": -4.3, "upper_mark_eV": -0.3}, "Ni 3d": {"electrons_per_atom": 8.9, "centre_eV": -2.04, "lower_mark_eV": -3.8, "upper_mark_eV": -0.7}, "Sb 5s": {"electrons_per_atom": 1.6, "centre_eV": -11.09, "lower_mark_eV": -12.8, "upper_mark_eV": -4.6}, "Sb 5p": {"electrons_per_atom": 3.6, "centre_eV": -5.49, "lower_mark_eV": -7.6, "upper_mark_eV": -2.4}}, "states_at_the_fermi_level_per_eV_per_atom": 0.7, "mean_states_per_eV_per_atom_in_ranges_from_the_fermi_level": {"−1.5 to 0 eV": 1.77, "−0.3 to 0 eV": 0.86, "0 to 0.3 eV": 0.81, "0 to 1.5 eV": 0.52}, "shares_at_the_fermi_level_percent": {"Ni 3d": 71, "Cr 3d": 16, "Sb 5p": 9, "the rest": 4}, "states_at_the_fermi_level_per_eV_per_atom_of_its_element": {"Cr 3d": 1.82, "Ni 3d": 0.67, "Sb 5s": 0.016, "Sb 5p": 0.32}}, "ground_state": {"method": "r²SCAN", "program": "our DFT code", "energy_above_hull_meV_per_atom": 37, "magnetic_order": "ferromagnetic", "kind_of_order_is_decided_in_this_method": false}, "notes_on_the_results": {"notes": ["Within 1.5 eV of the Fermi level the density of states, per eV and atom and averaged over about 0.1 eV, is highest (3.58) at −1.45 eV. It stays above half of that from −1.83 to −0.98 eV, which reaches beyond those 1.5 eV. Within 1.5 eV of the Fermi level it is lowest (0.36) at +1.45 eV.", "The remaining notes are on the crystal's structure and ground state.", "The magnetic order is undecided, since the lowest states are too close to rank with confidence."]}, "run_times": {"this_property": ["Our DFT code, r²SCAN single point with density of states (16 atoms, 300 k-points, 1,620-point k-mesh for the density of states, spin-polarised): 2.5 min on 16 vCPUs (Intel Xeon)."]}}